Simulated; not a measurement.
{"material": "amorphous SiO₂/largely crystalline HfO₂ with an oxide layer of 50% Hg and 50% Zr", "family": "dipole layers between amorphous silica and largely crystalline hafnia", "design": {"dopant": "Zr", "codopant": "Hg", "share": 50}, "added_cations_1e14_per_cm2": {"Hg": 3.63, "Zr": 3.63}, "method": "Learned potentials made this structure. NEP89 quenched the two films, and PET-MAD relaxed them, and then, with every mass set to 25 u, melted the middle of the stack at 5000 K, held it at 3200 K for 4.5 ps, cooled it to 1400 K in 9 ps and then to 100 K, and relaxed it. r²SCAN at 500 eV (PAW, Γ point, dipole correction) then relaxed it for up to 12 steps, towards 0.12 eV/Å. Atoms tagged 0 stayed where the potentials put them, and those tagged 2 moved as one body. The undoped stacks' and crystalline oxides' values were calculated beforehand in the DFT code, with the same PAW files. A threshold shift is the vacuum step of a blank, which is the same stack with a layer of HfO₂, less this stack's.", "check_against_measurements": "This method missed its check: for six elements, differences between mean shifts were 0.32 V off, where 0.25 was allowed and predicting no change gives 0.44. That supports a large change's direction, and not its size. The other quantities are unchecked. No measured shift was compared for Hg. No measured shift was compared for Zr.", "limits": "There is no silicon channel, gate metal or fixed charge, and the layer was put at the interface by hand. The potentials have no explicit long-range electrostatics. PET-MAD's energies favour large dipoles more than r²SCAN's do, so it probably exaggerates differences between layers. The slab's free faces can set its gap. The melt's height is fixed by an assumed volume for each oxide, which the added thickness mostly repeats.", "note": "This is one small glass. Its step scatters from glass to glass by 0.6 to 1.2 V, depending on the layer, so only the mean of many is a prediction. A state's shares are as the DFT code divides it among the atoms, and another division would give other shares.", "zero_of_the_shifts": "The blank only adds HfO₂ to HfO₂, which should shift nothing, yet its vacuum step lies 0.26 ± 0.05 V from that of the stack with no layer, for an unknown cause. So the zero of these shifts is unsure by about that much, and those from the blank were mostly more negative than the measured ones.", "left_out_of_the_mean_because": "the gap was under 0.2 eV", "r2SCAN": {"vacuum_step_hafnia_less_silica_eV": -1.144, "slab_gap_eV": 0.024, "highest_filled_state_shares": {"Si": 0.0, "O": 0.93, "Hf": 0.04, "Hg": 0.03, "Zr": 0.0}, "lowest_empty_state_shares": {"Si": 0.0, "O": 0.84, "Hf": 0.03, "Hg": 0.12, "Zr": 0.01}, "threshold_shift_V": -0.64, "largest_force_left_eV_per_angstrom": 0.428, "dopants": {"Hg": {"effective_coordination_number": 2.77, "oxygen_bond_angstrom": 2.196, "share_of_its_oxygens_on_Si": 0.25, "share_of_its_oxygens_on_Hf": 0.67}, "Zr": {"effective_coordination_number": 5.6, "oxygen_bond_angstrom": 2.066, "share_of_its_oxygens_on_Si": 0.45, "share_of_its_oxygens_on_Hf": 0.68}}, "Si_O_Si_bridges": 41, "oxygens_on_one_Si": 14, "O_O_bonds": 0}, "structure_from_the_learned_potentials": {"cell_angstrom": [10.5, 10.5, 29.0], "elements": "Si Si Si O O Si O Si O O O O O Si O Si O Si O O O Si O O Si O O O O O Si Si Si O Si Si O Si O O O O Si O Si O O O O O Si Si O O O Si Si O O O Si O O Si O O O O O O O O O O Hf O Hf Hf Hf O O Hf O O O O O O Hf Hf O Hf Hf O O Hf Hf O O Hf Hf Hf O O O Hf O Hf O Hf Hf O O O O O Hf O O Hf O O O O O O O O O O Hf O O O O O Hf O O Hf O O O Hf Hg O O O Zr Zr O Zr Hg Zr Hg O O O O O Hg O O O", "tags": "01111111100001010101110111110010001100111110011111000000000100001001011121112222112112211221212212122121211122121112112211112121121122212122222111111111111111111111", "positions_angstrom": [[6.223, 4.49, 6.426], [5.142, 4.455, 9.055], [9.509, 2.625, 11.34], [0.357, 2.983, 12.141], [8.696, 8.85, 11.659], [2.392, 5.76, 8.765], [1.069, 4.91, 8.993], [8.129, 10.37, 11.581], [2.061, 6.793, 10.055], [4.187, 0.811, 5.776], [7.568, 8.087, 5.878], [6.368, 3.982, 7.954], [7.666, 4.291, 5.678], [4.265, 9.288, 14.718], [9.73, 7.758, 7.359], [1.69, 2.622, 12.996], [4.166, 2.169, 7.97], [8.156, 3.941, 13.665], [9.373, 4.705, 7.613], [8.298, 3.363, 12.15], [3.542, 5.98, 14.492], [2.009, 0.427, 14.97], [4.89, 8.663, 6.231], [1.318, 1.22, 13.728], [7.774, 7.484, 11.5], [5.432, 5.943, 9.576], [6.35, 7.958, 10.806], [6.953, 10.32, 10.451], [3.679, 10.112, 8.069], [10.27, 10.38, 7.086], [6.95, 9.548, 8.983], [9.988, 9.17, 8.1], [6.169, 7.696, 6.686], [6.127, 0.39, 8.251], [4.936, 7.183, 10.51], [4.347, 2.299, 11.26], [9.416, 6.224, 5.329], [9.2, 7.764, 5.824], [9.63, 3.304, 9.88], [3.599, 4.722, 8.476], [6.046, 0.762, 18.24], [2.807, 9.7, 14.176], [2.367, 8.12, 9.083], [8.571, 9.499, 8.777], [10.389, 3.931, 8.625], [3.897, 8.315, 9.812], [9.219, 1.034, 11.181], [8.671, 6.485, 10.607], [2.548, 7.09, 7.775], [6.565, 4.43, 13.904], [9.216, 4.729, 5.983], [3.746, 9.859, 6.449], [6.428, 7.874, 8.31], [5.076, 3.48, 5.821], [2.205, 9.547, 5.909], [0.645, 10.102, 5.753], [0.906, 2.618, 6.084], [0.977, 9.071, 8.72], [0.717, 1.18, 5.281], [5.01, 3.459, 10.324], [3.995, 2.358, 6.35], [5.842, 6.102, 6.388], [2.51, 2.918, 5.958], [4.596, 0.791, 8.732], [4.274, 0.978, 10.287], [0.59, 2.769, 7.704], [10.373, 3.712, 5.407], [5.296, 0.042, 14.847], [10.183, 8.895, 5.058], [7.338, 6.842, 12.904], [2.861, 2.586, 11.841], [9.312, 4.951, 14.124], [9.797, 4.616, 22.12], [6.651, 8.948, 17.391], [4.611, 0.709, 16.784], [2.617, 3.79, 18.348], [1.048, 0.481, 22.413], [6.297, 8.389, 23.51], [2.793, 3.142, 23.512], [6.297, 9.863, 22.121], [5.863, 2.096, 15.903], [9.701, 7.413, 19.821], [6.297, 1.89, 21.927], [8.304, 5.932, 20.328], [5.921, 6.261, 15.678], [4.545, 1.846, 23.885], [1.047, 1.851, 23.885], [4.865, 0.49, 20.379], [7.973, 4.808, 18.749], [9.797, 3.144, 23.512], [2.798, 9.866, 22.126], [6.437, 9.596, 19.454], [6.294, 3.141, 23.512], [2.049, 3.706, 14.13], [1.047, 7.099, 23.886], [9.8, 8.394, 23.514], [6.386, 4.052, 16.034], [2.797, 1.893, 21.927], [5.044, 8.246, 13.863], [4.547, 0.479, 22.412], [4.545, 5.727, 22.406], [9.73, 5.773, 15.927], [6.3, 7.139, 21.923], [0.92, 5.996, 20.217], [8.043, 1.846, 23.883], [9.676, 2.029, 19.786], [3.105, 1.426, 15.638], [0.832, 4.701, 18.712], [8.048, 7.096, 23.879], [1.046, 5.732, 22.409], [5.192, 7.404, 17.267], [1.043, 4.293, 23.939], [7.591, 0.225, 13.046], [4.302, 5.784, 20.31], [4.844, 8.441, 19.068], [4.545, 4.287, 23.933], [1.066, 10.329, 18.184], [4.461, 4.059, 16.524], [9.803, 1.895, 21.929], [2.798, 8.391, 23.512], [9.656, 6.202, 18.137], [4.112, 9.098, 16.358], [0.936, 3.162, 20.085], [8.103, 4.86, 16.617], [8.045, 4.288, 23.935], [2.94, 0.824, 18.232], [9.799, 9.866, 22.125], [7.856, 0.664, 20.276], [3.534, 6.251, 17.529], [6.296, 4.613, 22.12], [4.523, 4.745, 18.702], [1.124, 0.667, 20.209], [4.548, 7.094, 23.879], [2.796, 7.143, 21.925], [9.808, 7.145, 21.926], [0.82, 8.522, 19.0], [8.046, 5.728, 22.408], [9.69, 3.61, 18.386], [2.794, 4.615, 22.124], [8.047, 0.477, 22.412], [4.549, 9.536, 23.937], [8.046, 9.538, 23.938], [1.049, 9.541, 23.942], [2.684, 2.133, 19.809], [2.023, 6.393, 13.054], [6.215, 6.011, 18.306], [0.986, 5.094, 16.568], [4.418, 6.488, 11.871], [6.257, 2.104, 19.822], [2.8, 4.673, 15.757], [9.824, 7.655, 15.496], [6.441, 1.483, 13.985], [10.436, 6.456, 11.655], [5.538, 6.357, 13.649], [8.338, 8.515, 16.461], [4.469, 3.094, 19.985], [7.984, 3.218, 20.1], [9.903, 0.812, 18.236], [6.338, 3.56, 18.205], [5.294, 2.052, 12.522], [2.875, 7.676, 19.743], [1.103, 10.321, 16.152], [8.192, 8.608, 19.589], [8.009, 2.686, 14.694]]}, "structure_after_r2SCAN": {"cell_angstrom": [10.5, 10.5, 29.0], "elements": "Si Si Si O O Si O Si O O O O O Si O Si O Si O O O Si O O Si O O O O O Si Si Si O Si Si O Si O O O O Si O Si O O O O O Si Si O O O Si Si O O O Si O O Si O O O O O O O O O O Hf O Hf Hf Hf O O Hf O O O O O O Hf Hf O Hf Hf O O Hf Hf O O Hf Hf Hf O O O Hf O Hf O Hf Hf O O O O O Hf O O Hf O O O O O O O O O O Hf O O O O O Hf O O Hf O O O Hf Hg O O O Zr Zr O Zr Hg Zr Hg O O O O O Hg O O O", "tags": "01111111100001010101110111110010001100111110011111000000000100001001011121112222112112211221212212122121211122121112112211112121121122212122222111111111111111111111", "positions_angstrom": [[6.223, 4.49, 6.426], [5.17, 4.451, 9.085], [9.498, 2.622, 11.249], [0.432, 2.926, 11.883], [8.812, 8.902, 11.583], [2.383, 5.747, 8.844], [1.071, 4.879, 9.052], [8.16, 10.39, 11.545], [2.05, 6.798, 10.125], [4.187, 0.811, 5.776], [7.568, 8.087, 5.878], [6.368, 3.982, 7.954], [7.666, 4.291, 5.678], [4.251, 9.442, 15.057], [9.73, 7.758, 7.359], [1.665, 2.646, 12.858], [4.166, 2.169, 7.97], [8.32, 3.99, 13.684], [9.373, 4.705, 7.613], [8.381, 3.324, 12.203], [3.907, 5.303, 14.367], [2.059, 0.746, 15.038], [4.89, 8.663, 6.231], [1.306, 1.308, 13.72], [7.83, 7.582, 11.697], [5.449, 5.918, 9.678], [6.503, 7.922, 10.769], [6.939, 10.31, 10.465], [3.679, 10.112, 8.069], [10.27, 10.38, 7.086], [6.953, 9.549, 8.981], [9.988, 9.17, 8.1], [6.169, 7.696, 6.686], [6.127, 0.39, 8.251], [5.032, 7.236, 10.527], [4.424, 2.273, 11.27], [9.416, 6.224, 5.329], [9.2, 7.764, 5.824], [9.521, 3.328, 9.812], [3.606, 4.723, 8.57], [6.316, 0.95, 18.199], [2.933, 10.025, 14.383], [2.364, 8.11, 9.121], [8.571, 9.499, 8.777], [10.389, 3.931, 8.625], [3.926, 8.295, 9.813], [9.22, 1.042, 11.094], [8.684, 6.312, 11.189], [2.524, 7.058, 7.834], [6.819, 4.657, 13.916], [9.216, 4.729, 5.983], [3.746, 9.859, 6.449], [6.428, 7.874, 8.31], [5.076, 3.48, 5.821], [2.205, 9.547, 5.909], [0.645, 10.102, 5.753], [0.906, 2.618, 6.084], [0.977, 9.071, 8.72], [0.717, 1.18, 5.281], [5.084, 3.428, 10.338], [3.995, 2.358, 6.35], [5.842, 6.102, 6.388], [2.51, 2.918, 5.958], [4.596, 0.791, 8.732], [4.296, 0.961, 10.298], [0.59, 2.769, 7.704], [10.373, 3.712, 5.407], [5.407, 0.088, 14.975], [10.183, 8.895, 5.058], [7.259, 7.398, 13.2], [2.956, 2.582, 11.87], [9.531, 4.94, 14.136], [10.15, 4.785, 22.175], [6.967, 9.075, 17.336], [4.791, 0.993, 16.927], [2.929, 3.95, 18.465], [1.401, 0.65, 22.468], [6.65, 8.558, 23.565], [3.146, 3.312, 23.567], [6.65, 10.032, 22.176], [5.849, 2.319, 15.805], [10.06, 7.551, 19.851], [6.65, 2.06, 21.982], [8.651, 6.093, 20.348], [6.102, 6.289, 15.849], [4.898, 2.015, 23.94], [1.4, 2.02, 23.94], [5.268, 0.64, 20.413], [8.307, 4.965, 18.768], [10.15, 3.314, 23.567], [3.151, 10.035, 22.182], [6.867, 9.768, 19.405], [6.647, 3.311, 23.567], [1.816, 3.805, 13.949], [1.4, 7.268, 23.941], [10.153, 8.563, 23.569], [6.598, 4.205, 16.083], [3.15, 2.062, 21.982], [4.673, 8.048, 14.536], [4.9, 0.648, 22.467], [4.898, 5.897, 22.46], [10.074, 5.752, 15.933], [6.653, 7.309, 21.978], [1.274, 6.17, 20.256], [8.396, 2.016, 23.938], [9.974, 2.238, 19.856], [3.093, 1.937, 15.629], [1.16, 4.882, 18.737], [8.401, 7.266, 23.934], [1.399, 5.902, 22.464], [5.433, 7.632, 17.326], [1.396, 4.462, 23.994], [7.667, 0.234, 13.038], [4.762, 5.975, 20.394], [5.285, 8.588, 19.187], [4.898, 4.457, 23.988], [1.349, 10.532, 18.306], [4.669, 4.274, 16.685], [10.156, 2.065, 21.984], [3.151, 8.561, 23.567], [10.052, 6.329, 18.134], [4.17, 9.453, 16.714], [1.22, 3.388, 20.168], [8.376, 5.004, 16.635], [8.398, 4.458, 23.99], [3.205, 1.138, 18.271], [10.152, 10.035, 22.18], [8.166, 0.837, 20.306], [3.806, 6.587, 17.9], [6.649, 4.782, 22.175], [4.818, 4.897, 18.73], [1.487, 0.863, 20.274], [4.901, 7.264, 23.934], [3.149, 7.312, 21.98], [10.16, 7.314, 21.981], [1.147, 8.713, 19.073], [8.399, 5.897, 22.463], [10.012, 3.771, 18.415], [3.147, 4.785, 22.179], [8.4, 0.647, 22.467], [4.902, 9.705, 23.992], [8.398, 9.707, 23.993], [1.402, 9.711, 23.997], [2.964, 2.377, 19.908], [2.407, 6.296, 13.033], [6.495, 6.207, 18.359], [1.364, 5.019, 16.524], [4.567, 6.738, 12.005], [6.567, 2.271, 19.868], [2.943, 4.078, 15.638], [10.098, 7.611, 15.432], [6.537, 1.505, 14.0], [10.547, 6.424, 12.069], [5.621, 6.426, 13.825], [8.581, 8.506, 16.331], [4.801, 3.282, 20.049], [8.276, 3.405, 20.136], [10.178, 0.97, 18.372], [6.64, 3.73, 18.208], [5.39, 2.04, 12.53], [3.23, 7.857, 19.8], [1.257, 10.656, 16.278], [8.578, 8.765, 19.548], [8.076, 2.764, 14.736]]}, "run_times": ["melt and quench of 2 cells with the learned potential PET-MAD, 64 runs (164 atoms): 2,432 to 6,068 s each on 4 vCPUs (AMD EPYC, Intel Xeon).", "r²SCAN relaxation, 117 runs (164 atoms): 139 to 2,108 s each on 16 vCPUs (AMD EPYC, Intel Xeon).", "HSE06 single point, 2 runs (164 atoms): 415 to 482 s each on 16 vCPUs (AMD EPYC)."]}